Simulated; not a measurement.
{"material": "amorphous Ga₇₁Si₂₉ oxide", "family": "amorphous oxide semiconductors", "design": {"base": "Ga", "second": "Si", "second_percent": 29, "third": null, "third_percent": 0, "fourth": null, "fourth_percent": 0}, "nominal_atomic_percent": {"Ga": 26.84, "O": 62.19, "Si": 10.96}, "method": "One cell of this glass, which learned potentials quenched from the melt and DFT then relaxed. One cell's values scatter about the glass's. Springs kept the hot anions from pairing. So fast a quench leaves more disorder than a real glass has, and the composition may really crystallise or unmix. VASP then calculated the cells in r²SCAN+rVV10 at one k-point, without spin. A cell counts as relaxed if no force is over 0.15 eV/Å. A learned potential proposes how the ions follow a strain or a field, and directions in which it slides are pinned. That can leave one cell's modulus a fifth too high. The moduli are Voigt's averages, an upper bound. Neighbours are counted within 1.32 times the cation's usual distance to its three nearest anions, and their means are over the cations. The mean bond length averages each kind of bond's median. The formation energy is from the elements' crystals and molecules, whose runs had their own cutoff and k-meshes, with no correction. The electrons' responses are plain r²SCAN's. The spectrum is of independent electrons on a finer mesh, with the empty bands raised by HSE06's shift. Tauc's line is fitted where α is 30,000 to 200,000 per cm, and no gap is given where it ends well below the cells' lowest transitions. The index is at 633 nm, from ε∞ in a finite field, with that spectrum's dispersion.", "check_against_measurements": {"summary": "Against measurements on dense films and bulk glasses of oxides and oxynitrides, this method's mean error, and its root-mean-square error in a change, were: density 1% low and 5% (45 cases); Young's modulus 18% low and 21% (29 cases); index 1% high and 3% (34 cases); dielectric constant κ 3% low and 37% (76 cases); Tauc gap 13% low and 23% (31 cases, and 1 with no value). Over amorphous materials of all sorts, they were 1% high and 2% for 50 bond lengths, and 1% high and 13% for 53 coordination numbers. No formation energy or thermal conductivity was compared.", "properties": {"density": {"bar": "met", "least_change_taken_as_resolved": "12%"}, "Young's modulus": {"bar": "missed, with an error in a change of 21% (23% among films), against a bar of 11% and 64% for predicting no change", "least_change_taken_as_resolved": "26%"}, "refractive index": {"bar": "missed, with an error in a change of 4.1% among films, against a bar of 3.5% and 19% for predicting no change", "least_change_taken_as_resolved": "7%"}, "dielectric constant κ": {"bar": "missed, with an error in a change of 37% (45% among films), against a bar of 15% and 90% for predicting no change", "least_change_taken_as_resolved": "57%"}, "mean bond length": {"bar": "missed, with an error in a change of 2.7% among films, against a bar of 2% and 22% for predicting no change", "least_change_taken_as_resolved": "4%"}, "mean coordination number": {"bar": "missed, with an error in a change of 13% (15% among films), against a bar of 10% and 69% for predicting no change", "least_change_taken_as_resolved": "17%"}}}, "atoms_in_the_cell": {"Ga": 26, "O": 61, "Si": 11}, "density_g_per_cm3": 4.029, "youngs_modulus_gpa": 77.923, "mean_coordination": 4.243, "mean_bond_length_angstrom": 1.809, "formation_energy_ev_per_atom": -2.277, "bulk_modulus_gpa": 74.114, "shear_modulus_gpa": 29.41, "failures": [], "structure_from_the_learned_potential": {"cubic_cell_side_angstrom": 10.883, "positions_angstrom": {"Ga": [[6.708, 10.09, 8.76], [2.428, 6.679, 5.216], [1.613, 4.68, 3.28], [8.644, 2.846, 2.348], [6.214, 4.214, 4.194], [6.638, 6.662, 1.647], [9.567, 0.1, 8.651], [4.959, 8.967, 2.956], [6.914, 6.722, 9.156], [2.55, 6.449, 1.502], [10.7, 0.204, 2.884], [7.51, 4.059, 10.876], [6.104, 1.037, 1.069], [8.026, 5.417, 6.344], [3.798, 3.406, 5.972], [4.895, 4.08, 1.402], [9.029, 2.455, 5.175], [9.942, 7.391, 5.011], [10.658, 8.642, 10.132], [1.583, 0.012, 8.454], [0.77, 9.568, 6.051], [5.563, 9.296, 0.29], [4.373, 4.836, 9.745], [3.888, 9.062, 7.345], [10.248, 5.631, 0.821], [4.921, 6.305, 6.739]], "O": [[4.169, 1.827, 8.686], [8.451, 6.196, 8.053], [10.281, 7.323, 3.242], [0.886, 7.709, 5.647], [2.787, 6.194, 3.339], [5.226, 10.511, 7.617], [8.721, 0.797, 5.688], [9.327, 1.855, 8.567], [2.31, 3.09, 2.827], [1.262, 5.055, 5.051], [8.2, 10.026, 7.668], [6.8, 1.546, 8.128], [9.669, 5.471, 5.407], [0.053, 10.57, 7.503], [6.101, 7.786, 6.879], [8.037, 7.16, 5.332], [1.474, 0.156, 2.094], [3.684, 7.682, 6.145], [9.827, 1.787, 3.205], [8.184, 3.449, 6.675], [10.112, 5.201, 9.979], [10.652, 7.491, 8.721], [10.679, 3.036, 5.612], [7.407, 2.329, 1.088], [3.204, 9.226, 3.346], [7.146, 5.972, 10.864], [4.493, 3.36, 4.144], [1.441, 9.583, 9.791], [2.105, 7.648, 0.286], [0.95, 5.328, 1.684], [5.202, 7.808, 1.438], [6.304, 0.018, 10.402], [2.409, 2.733, 6.895], [5.363, 5.832, 8.541], [3.412, 0.873, 3.823], [6.06, 5.034, 2.505], [5.817, 10.345, 1.997], [8.913, 4.397, 1.356], [7.138, 9.656, 5.294], [1.041, 10.497, 4.437], [6.274, 5.185, 5.739], [10.076, 7.568, 0.735], [5.689, 7.833, 4.173], [9.605, 9.779, 2.33], [7.742, 3.864, 9.126], [3.806, 9.777, 0.115], [7.774, 3.25, 3.97], [2.447, 10.135, 6.98], [7.894, 7.782, 2.228], [3.773, 5.329, 0.662], [4.671, 2.254, 1.854], [5.601, 3.74, 10.648], [5.121, 2.16, 6.267], [2.885, 4.076, 9.141], [9.736, 9.222, 5.604], [3.611, 5.219, 6.066], [0.047, 5.08, 7.534], [3.582, 8.208, 8.936], [9.549, 10.048, 10.162], [6.539, 8.468, 9.669], [1.642, 1.638, 9.18]], "Si": [[2.714, 2.616, 8.488], [9.445, 8.196, 2.174], [2.334, 10.575, 3.382], [0.018, 4.554, 6.002], [2.818, 8.777, 10.247], [10.089, 5.997, 8.608], [6.71, 8.097, 5.379], [8.479, 10.175, 6.021], [5.263, 1.331, 7.618], [3.661, 2.303, 3.166], [8.031, 2.668, 8.13]]}}, "structure_relaxed_by_dft": {"cubic_cell_side_angstrom": 10.848, "positions_angstrom": {"Ga": [[6.698, 10.053, 8.741], [2.433, 6.641, 5.203], [1.619, 4.656, 3.249], [8.621, 2.853, 2.343], [6.178, 4.188, 4.196], [6.602, 6.629, 1.663], [9.535, 0.112, 8.628], [4.941, 8.915, 2.958], [6.912, 6.695, 9.129], [2.556, 6.467, 1.504], [10.675, 0.208, 2.879], [7.478, 4.042, 10.846], [6.074, 1.031, 1.071], [8.013, 5.386, 6.322], [3.768, 3.383, 5.951], [4.863, 4.056, 1.4], [9.022, 2.435, 5.142], [9.924, 7.349, 4.989], [10.638, 8.628, 10.1], [1.587, 0.05, 8.408], [0.769, 9.535, 6.035], [5.553, 9.259, 0.297], [4.348, 4.837, 9.717], [3.894, 9.041, 7.327], [10.216, 5.626, 0.822], [4.905, 6.288, 6.724]], "O": [[4.141, 1.836, 8.657], [8.444, 6.197, 8.019], [10.251, 7.288, 3.211], [0.893, 7.671, 5.631], [2.808, 6.166, 3.336], [5.215, 10.486, 7.601], [8.672, 0.797, 5.689], [9.311, 1.873, 8.55], [2.284, 3.047, 2.797], [1.272, 5.016, 5.024], [8.178, 9.98, 7.64], [6.785, 1.551, 8.114], [9.648, 5.414, 5.357], [0.05, 10.553, 7.471], [6.093, 7.78, 6.873], [8.022, 7.124, 5.325], [1.485, 0.133, 2.06], [3.678, 7.667, 6.128], [9.809, 1.8, 3.219], [8.165, 3.44, 6.644], [10.094, 5.192, 9.941], [10.651, 7.487, 8.676], [10.674, 2.985, 5.626], [7.39, 2.322, 1.082], [3.177, 9.155, 3.341], [7.12, 5.952, 10.842], [4.458, 3.34, 4.118], [1.439, 9.59, 9.752], [2.072, 7.662, 0.29], [0.961, 5.33, 1.668], [5.147, 7.759, 1.434], [6.287, 0.033, 10.368], [2.371, 2.703, 6.864], [5.353, 5.819, 8.517], [3.41, 0.84, 3.817], [6.036, 5.003, 2.505], [5.815, 10.295, 2.01], [8.881, 4.408, 1.367], [7.113, 9.618, 5.251], [1.031, 10.467, 4.415], [6.244, 5.17, 5.737], [10.021, 7.558, 0.721], [5.671, 7.761, 4.162], [9.562, 9.76, 2.329], [7.712, 3.882, 9.087], [3.796, 9.779, 0.134], [7.738, 3.233, 3.962], [2.452, 10.118, 6.943], [7.847, 7.772, 2.238], [3.751, 5.317, 0.659], [4.651, 2.219, 1.839], [5.569, 3.712, 10.606], [5.112, 2.153, 6.241], [2.856, 4.103, 9.079], [9.709, 9.189, 5.571], [3.586, 5.195, 6.063], [0.065, 5.075, 7.498], [3.582, 8.194, 8.923], [9.491, 10.016, 10.14], [6.53, 8.436, 9.657], [1.612, 1.663, 9.177]], "Si": [[2.681, 2.628, 8.465], [9.401, 8.177, 2.163], [2.327, 10.517, 3.363], [0.037, 4.513, 5.979], [2.806, 8.785, 10.223], [10.079, 5.993, 8.571], [6.693, 8.059, 5.361], [8.449, 10.134, 5.995], [5.25, 1.333, 7.602], [3.636, 2.268, 3.146], [8.012, 2.677, 8.104]]}}, "run_times": ["melt and quench on the learned potential PET-MAD-S 1.6 (with VASP's single points, to correct its pressure), 6 runs (98 to 103 atoms): 2,166 to 5,388 s each on 16 vCPUs (AMD EPYC).", "r²SCAN+rVV10 relaxation in VASP, 6 runs (98 to 103 atoms): 622 to 2,976 s each on 16 vCPUs (AMD EPYC, Intel Xeon).", "r²SCAN response to a field in VASP, 4 runs (98 to 103 atoms): 1,852 to 2,724 s each on 16 vCPUs (AMD EPYC, Intel Xeon).", "r²SCAN+rVV10 force constants in VASP, 4 runs (98 to 103 atoms): 1,328 to 1,475 s each on 16 vCPUs (AMD EPYC).", "r²SCAN+rVV10 elastic constants in VASP, 6 runs (98 to 103 atoms): 2,137 to 3,042 s each on 16 vCPUs (AMD EPYC, Intel Xeon).", "HSE06 levels in VASP, 4 runs (98 to 103 atoms): 205 to 368 s each on 16 vCPUs (AMD EPYC).", "r²SCAN optical spectrum in VASP, 4 runs (98 to 103 atoms): 997 to 1,907 s each on 16 vCPUs (AMD EPYC, Intel Xeon)."]}